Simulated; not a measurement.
{"formula": "LaAg", "space_group": "Pm-3m", "property": "relaxed structure and ground state", "method": {"name": "PBE+D3", "program": "dft", "in_general": "The crystal is relaxed with density functional theory in a plane-wave PAW code, using PBE+D3, with spin. That is PBE, a GGA functional, with the D3(BJ) correction for dispersion forces. DFT starts from a learned potential's guess (PET-MAD or PET-OMat) where that lies near the starting structure, and from the starting structure too where the guess goes far. A few collinear magnetic orders are tried wherever a moment survives, and the relaxation keeps the starting symmetry unless such an order lowers it. All this is at 0 K, for perfectly ordered crystals, without zero-point energy, spin–orbit coupling or a Hubbard U."}, "values": {"volume_Å3_per_atom": 26.72, "density_g_per_cm3": 7.67, "formation_energy_eV_per_atom": -0.221, "band_gap_eV": 0.0, "magnetic_order": "none"}, "structure": {"cell": {"a": 3.767}, "sites": [["La", "1a", 0, 0, 0], ["Ag", "1b", 0.5, 0.5, 0.5]], "relaxed_in": "PBE+D3", "starting_structure": "a calculated one from the Materials Project", "before_relaxation": {"space_group": "Pm-3m", "cell": {"a": 3.811}, "sites": [["La", "1a", 0, 0, 0], ["Ag", "1b", 0.5, 0.5, 0.5]]}}, "notes_on_the_results": {"notes": ["Relaxed LaAg: space group Pm-3m, 2 atoms in the primitive cell, 26.72 Å³ per atom, 7.67 g/cm³", "Neighbours: La has 8 Ag at 3.26 Å and 6 La at 3.77 Å. Ag has 8 La at 3.26 Å and 6 Ag at 3.77 Å.", "Formation energy: −0.221 eV per atom, from double hcp La (space group P6_3/mmc) and fcc Ag (space group Fm-3m).", "Magnetism: no moments. No lower state came from starting with parallel or opposed spins.", "Band gap (PBE+D3): none, so it is a metal. The density of states at the Fermi level, averaged over about 0.1 eV, is 1.04 per eV per atom."]}, "run_times": {"this_calculation": ["The learned potential PET-MAD, first guess at the structure, which DFT may not use (2 atoms): 10 s on 4 vCPUs (AMD EPYC).", "PBE+D3 single point, 9 runs: from 1 s (2 atoms, 256 k-points, spin-polarised) to 7 s (4 atoms, 512 k-points, spin-polarised, light settings) on 4 vCPUs (AMD EPYC), summing to 31 s.", "PBE+D3 relaxation, 2 runs (2 atoms, 4 steps): 5 s (13×13×13 k-mesh) and 6 s (4,000 k-points) on 4 vCPUs (AMD EPYC).", "PBE+D3 single point with band energies (2 atoms, 864 k-points, bands at 146 k-points): 1 s on 4 vCPUs (AMD EPYC).", "s-dftd3, D3 dispersion energies at several volumes (2 atoms): 1 s on 4 vCPUs (AMD EPYC).", "Together these used 3.6 vCPU-minutes."]}}